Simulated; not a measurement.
{"formula": "HfAu2", "space_group": "I4/mmm", "property": "relaxed structure and ground state", "method": {"name": "LDA", "program": "dft", "in_general": "The crystal is relaxed with density functional theory in a plane-wave PAW code, using LDA, the local density approximation, with spin. DFT starts from a learned potential's guess (PET-MAD or PET-OMat) where that lies near the starting structure, and from the starting structure too where the guess goes far. A few collinear magnetic orders are tried wherever a moment survives, and the relaxation keeps the starting symmetry unless such an order lowers it. All this is at 0 K, for perfectly ordered crystals, without zero-point energy, spin–orbit coupling, a Hubbard U or long-range dispersion forces.", "caveats": ["Its PAW files were made for PBE, and in tests two programs' LDA formation energies typically differed by 0.01 eV per atom, and by 0.02 in oxides."]}, "values": {"volume_Å3_per_atom": 17.51, "density_g_per_cm3": 18.09, "formation_energy_eV_per_atom": -0.638, "band_gap_eV": 0.0, "magnetic_order": "none"}, "structure": {"cell": {"a": 3.498, "c": 8.589}, "sites": [["Hf", "2a", 0, 0, 0], ["Au", "4e", 0, 0, 0.3321]], "relaxed_in": "LDA", "starting_structure": "a calculated one from the Materials Project", "before_relaxation": {"space_group": "I4/mmm", "cell": {"a": 3.546, "c": 8.713}, "sites": [["Hf", "2a", 0, 0, 0], ["Au", "4e", 0, 0, 0.3326]]}}, "notes_on_the_results": {"notes": ["Relaxed HfAu₂: space group I4/mmm, 3 atoms in the primitive cell, 17.51 Å³ per atom, 18.09 g/cm³", "Neighbours: Hf has 10 Au (2 at 2.85 and 8 at 2.86 Å) and 4 Hf at 3.50 Å. Au has 5 Au (4 at 2.85 and 1 at 2.88 Å) and 5 Hf (1 at 2.85 and 4 at 2.86 Å).", "Formation energy: −0.638 eV per atom, from hcp Hf (space group P6_3/mmc) and fcc Au (space group Fm-3m).", "Magnetism: no moments. No lower state came from starting with parallel spins.", "Band gap (LDA): none, so it is a metal. The density of states at the Fermi level, averaged over about 0.1 eV, is 0.50 per eV per atom."]}, "run_times": {"this_calculation": ["LDA single point, 4 runs (3 atoms): from 3 s (200 k-points, spin-polarised) to 5 s (576 k-points, spin-polarised, light settings) on 4 vCPUs (AMD EPYC), summing to 16 s.", "LDA relaxation, 2 runs (3 atoms): 7 s (864 k-points, 7 steps) and 12 s (4,000 k-points, 4 steps) on 4 vCPUs (AMD EPYC).", "LDA single point with band energies (3 atoms, 864 k-points, bands at 348 k-points): 8 s on 4 vCPUs (AMD EPYC).", "Together these used 2.9 vCPU-minutes."]}}